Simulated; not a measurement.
{"property": "core-level binding energies and their shifts (XPS)", "surface": "bare Ru(0001)", "species": "SiMe3F (fluorotrimethylsilane), after a reaction on the surface. It is split into C2H6FSi (bonded to the surface's Ru) and CH3 (bonded to the surface's Ru). Within the adsorbate 1 Si–C bond opened.", "structure_from": "r²SCAN+rVV10 in our DFT code relaxed it, after a search with a learned potential. That search was for the whole adsorbate and met this product on the way, so other products may lie lower, and the barrier to it wasn't calculated. In that functional it lies at -1.03 eV from the clean slab and the free adsorbate.", "series": ["Core levels of the products of the adsorption of trimethylsilyl compounds, Me3SiX, on bare Ru(0001), changing the group X", "Core levels of the products of the adsorption of SiMe3F on the close-packed faces of bare metals, changing the metal", "Core levels of the products of the adsorption of SiMe3F on the metals, nitrides and oxides that meet in selective deposition, changing the surface", "Core levels of the products of the adsorption of SiMe3F on Ru(0001), changing how the surface is ended"], "slab": "The slab was cut from the bulk crystal, with 4 atomic layers. The lowest 2 are held at the bulk's places. Here its cell has 64 Ru, Si, 3 C, 9 H and F in all, on 1.01 nm², which makes 0.99 of the added species per nm².", "definition": "A binding energy is the energy that takes one electron out of that atom's core shell, with the other electrons relaxed and the nuclei held, as in the main line of an X-ray photoelectron spectrum (XPS). It counts from the Fermi level. For a shift from a gas, the clean face's work function is added. A shift is this line less the other, so that a positive one is a higher binding energy. Its initial-state part is the change in the depth of the shell's Kohn–Sham level without a hole, and its final-state part is the rest, which is negative where the hole is better screened. Satellites, multiplets and vibrations are left out.", "method": "Plane-wave PAW DFT in VASP 6.6.1, in r²SCAN, RPBE and PBEsol, all on that one structure, with a cutoff of 450 eV, real-space projectors, Gaussian smearing of 0.15 eV, a shifted 3×3 mesh, and the Coulomb kernel cut off across the vacuum. The PAW files are Ru, Si_GW, C, H and F. Each energy is the difference of two self-consistent total energies, with and without the hole (ΔSCF). The hole is spherical and has no spin, and the rest of the core is frozen. The runs have no spin. The electron goes to the Fermi level. Our own classical correction, for a charge and its mirror image with the calculated dipole, takes out the repulsion of the hole's periodic images. Charges are Bader's, from critic2, and count the hole's own. They're only a rough guide to a shift, since a hole makes its atom's basin swell, and the border between two atoms of one element moves easily. So a species' gain of Bader electrons overstates what the hole draws from the slab, most of all where its atom is bonded to the surface. A bond here is a distance within about 0.4 Å of the sum of two covalent radii. For H that is 0.3 Å, so a line's fragment may be named without an H that bridges to the surface.", "scale": "The calculation gives only differences, so each functional is made to match one measured line of each element, which no shift depends on: Si 2p3/2 at 107.1 eV in SiH4 gas (our estimate from the 107.3 eV that Ozaki et al., 2016 give for Si 2p, which we take for the doublet's centre); F 1s at 694.31 eV in HF gas (as given by Beach, 1985); C 1s at 290.84 eV in CH4 gas (as given by Wang and Chong, 2025); Ru 3d5/2 at 280 eV from the Fermi level in ruthenium (as given by the X-Ray Data Booklet).", "known_errors": "Our lab check was on faces of metals, clean and with atoms or small molecules. r²SCAN missed 19 measured shifts of the substrate's own top atoms by 0.07 eV on average, or 20% of their mean size (RPBE by 0.06 eV and PBEsol by 0.06 eV), and by 0.1 at most, and had the right sign in 15 of the 15 of 0.2 eV or more. It missed 34 binding energies by 0.20 eV on average, or 0.05% (RPBE by 0.26 eV and PBEsol by 0.27 eV), and by 0.7 at most. In a change of those from one species or surface to another it missed by 0.29 eV, or 23% of the changes' mean size. That met our own marks. It had no case like this one, with such a species on this sort of substrate, so these values' errors may be larger. On the molecules by which we chose the PAW files, r²SCAN's shifts differed on average from those of all-electron PySCF, whose whole core relaxes, by 0.18 eV for Si (7%; 6 molecules; 0.11 eV in the final-state part alone), 0.03 eV for F (3%; 8 molecules; 0.01 eV in the final-state part alone), 0.05 eV for C (1%; 10 molecules; 0.03 eV in the final-state part alone) and 0.34 eV for Ru (5%; 3 molecules; 0.07 eV in the final-state part alone). In tests on Al, Cu or Ru, a line moved by 0.02 eV on average and 0.07 at most with the holes twice as far apart, at the same coverage (6 holes, in PBEsol); by 0.01 eV on average and 0.02 at most with a finer k-mesh (6 holes, in PBEsol); by 0.04 eV on average and 0.14 at most with a cutoff of 600 eV and exact projectors (6 holes, in r²SCAN). At the top of a tall species the holes' distance moved one by 0.11 eV. No thicker slab of a metal was tested. No shift of a surface species from a free molecule was checked against measurements, and such a one also has the error of the face's vacuum level. The lines are for this coverage, and include the field of the species in the other cells. In three PBEsol tests outside metals, a quarter of the coverage moved a line by 0.14 to 0.37 eV, or 14 to 27% of the species' change to the vacuum level. A line also depends on its structure: bonds 0.02 Å shorter moved one molecule's Hf 4f by 0.22 eV.", "substrate": {"about": "Its own lines are of a hole in a supercell of 96 atoms of the bulk crystal, at the slab's calculated lattice. The scales' crystals have lattices of their own, so even a pure metal's line can differ a little from the one that sets its scale.", "binding_energy_eV": {"Ru 3d5/2": {"r²SCAN": 279.99, "RPBE": 280.0, "PBEsol": 279.99}}, "clean_face's_work_function_eV": {"r²SCAN": 5.05, "RPBE": 4.87, "PBEsol": 5.17}, "work_function_with_the_species_in_r²SCAN_eV": 4.33}, "lines": [{"line": "Si 2p3/2", "atom": "Si1", "which_is": "Si in C2H6FSi, bonded to F and 2 C, and to Ru of the surface", "atoms_like_it_with_itself": 1, "bond_lengths_ang": {"F": [1.68], "C": [1.88, 1.88], "surface Ru": [2.43]}, "height_over_the_clean_face's_outermost_heavy_atom_ang": 2.3, "binding_energy_eV": {"r²SCAN": 100.43, "RPBE": 100.42, "PBEsol": 100.42}, "shifts": [{"from": "free SiMe3F's Si bonded to F and 3 C", "eV": {"r²SCAN": -1.58, "RPBE": -1.66, "PBEsol": -1.42}, "initial-state_part_in_r²SCAN_eV": 1.31, "final-state_part_in_r²SCAN_eV": -2.89}], "in_r²SCAN": {"bader_charge_without_and_with_the_hole_e": [2.25, 1.51], "species'_gain_of_bader_electrons_with_the_hole": 0.98, "correction_for_the_hole's_images_already_included_eV": -0.03}}, {"line": "F 1s", "atom": "F2", "which_is": "F in C2H6FSi, bonded to Si, and to Ru of the surface", "atoms_like_it_with_itself": 1, "bond_lengths_ang": {"Si": [1.68], "surface Ru": [2.27]}, "height_over_the_clean_face's_outermost_heavy_atom_ang": 2.3, "binding_energy_eV": {"r²SCAN": 685.2, "RPBE": 685.09, "PBEsol": 685.14}, "shifts": [{"from": "free SiMe3F's F bonded to Si", "eV": {"r²SCAN": -1.61, "RPBE": -1.77, "PBEsol": -1.53}, "initial-state_part_in_r²SCAN_eV": 1.62, "final-state_part_in_r²SCAN_eV": -3.23}], "in_r²SCAN": {"bader_charge_without_and_with_the_hole_e": [-0.85, -0.11], "species'_gain_of_bader_electrons_with_the_hole": 0.55, "correction_for_the_hole's_images_already_included_eV": -0.02}}, {"line": "C 1s", "atom": "C3", "which_is": "C in CH3, bonded to 3 H, and to 3 Ru of the surface", "atoms_like_it_with_itself": 1, "bond_lengths_ang": {"H": [1.09, 1.15, 1.18], "surface Ru": [2.17, 2.24, 2.37]}, "height_over_the_clean_face's_outermost_heavy_atom_ang": 1.7, "binding_energy_eV": {"r²SCAN": 284.54, "RPBE": 284.59, "PBEsol": 284.66}, "shifts": [{"from": "free SiMe3F's C bonded to 3 H and Si", "eV": {"r²SCAN": -0.54, "RPBE": -0.64, "PBEsol": -0.35}, "initial-state_part_in_r²SCAN_eV": 3.04, "final-state_part_in_r²SCAN_eV": -3.58}], "in_r²SCAN": {"bader_charge_without_and_with_the_hole_e": [-0.4, -1.1], "species'_gain_of_bader_electrons_with_the_hole": 0.77, "correction_for_the_hole's_images_already_included_eV": -0.01}}, {"line": "C 1s", "atom": "C4", "which_is": "C in C2H6FSi, bonded to 3 H and Si", "atoms_like_it_with_itself": 2, "bond_lengths_ang": {"H": [1.09, 1.09, 1.09], "Si": [1.88]}, "height_over_the_clean_face's_outermost_heavy_atom_ang": 3.4, "binding_energy_eV": {"r²SCAN": 283.73, "RPBE": 283.77, "PBEsol": 283.72}, "shifts": [{"from": "free SiMe3F's C bonded to 3 H and Si", "eV": {"r²SCAN": -1.35, "RPBE": -1.46, "PBEsol": -1.29}, "initial-state_part_in_r²SCAN_eV": 0.85, "final-state_part_in_r²SCAN_eV": -2.2}], "in_r²SCAN": {"bader_charge_without_and_with_the_hole_e": [-0.75, -1.4], "species'_gain_of_bader_electrons_with_the_hole": 0.57, "correction_for_the_hole's_images_already_included_eV": -0.11}}, {"line": "Ru 3d5/2", "atom": "Ru5", "which_is": "surface Ru bonded to 9 Ru, and to C and Si of the species", "atoms_like_it_with_itself": 1, "bond_lengths_ang": {"Ru": "2.67 to 2.78", "species C": [2.17], "species Si": [2.43]}, "height_over_the_clean_face's_outermost_heavy_atom_ang": 0.2, "binding_energy_eV": {"r²SCAN": 279.78, "RPBE": 279.79, "PBEsol": 279.78}, "shifts": [{"from": "the substrate's own line", "eV": {"r²SCAN": -0.21, "RPBE": -0.21, "PBEsol": -0.21}, "initial-state_part_in_r²SCAN_eV": -0.26, "final-state_part_in_r²SCAN_eV": 0.05}], "in_r²SCAN": {"bader_charge_without_and_with_the_hole_e": [-0.15, -0.43], "correction_for_the_hole's_images_already_included_eV": 0.0}}, {"line": "Ru 3d5/2", "atom": "Ru6", "which_is": "surface Ru bonded to H and 9 Ru, and to C of the species", "atoms_like_it_with_itself": 2, "bond_lengths_ang": {"H": [1.97], "Ru": "2.58 to 2.73", "species C": [2.37]}, "height_over_the_clean_face's_outermost_heavy_atom_ang": 0.0, "binding_energy_eV": {"r²SCAN": 279.77, "RPBE": 279.78, "PBEsol": 279.8}, "shifts": [{"from": "the substrate's own line", "eV": {"r²SCAN": -0.22, "RPBE": -0.21, "PBEsol": -0.19}, "initial-state_part_in_r²SCAN_eV": -0.18, "final-state_part_in_r²SCAN_eV": -0.04}], "in_r²SCAN": {"bader_charge_without_and_with_the_hole_e": [0.04, -0.23], "correction_for_the_hole's_images_already_included_eV": 0.0}}, {"line": "Ru 3d5/2", "atom": "Ru7", "which_is": "surface Ru bonded to 9 Ru, and to F of the species", "atoms_like_it_with_itself": 1, "bond_lengths_ang": {"Ru": "2.56 to 2.78", "species F": [2.27]}, "height_over_the_clean_face's_outermost_heavy_atom_ang": 0.0, "binding_energy_eV": {"r²SCAN": 279.8, "RPBE": 279.79, "PBEsol": 279.82}, "shifts": [{"from": "the substrate's own line", "eV": {"r²SCAN": -0.2, "RPBE": -0.2, "PBEsol": -0.18}, "initial-state_part_in_r²SCAN_eV": -0.14, "final-state_part_in_r²SCAN_eV": -0.06}], "in_r²SCAN": {"bader_charge_without_and_with_the_hole_e": [0.08, -0.2], "correction_for_the_hole's_images_already_included_eV": 0.0}}], "agreement_of_the_functionals": {"shifts_whose_sign_they_agree_on": 7, "shifts_whose_sign_they_disagree_on": 0, "their_mean_span": "0.14 eV, or 17% of the shifts' mean size"}, "clean_face's_top_atoms'_binding_energies_in_r²SCAN_eV": ["Ru bonded to 9 Ru, 0.0 Å deep: 279.65", "Ru bonded to 12 Ru, 2.0 Å deep: 280.16"], "structure": {"about": "In Å, with z along the outward normal. The atoms with lines are numbered, and the rest of the species and the slab's nearest atoms follow.", "cell_ang": [[10.788, 0.0, 0.0], [-5.394, 9.343, 0.0], [0.0, 0.0, 21.0]], "atoms": ["Si1 0.00 0.00 0.00", "F2 0.66 -1.54 -0.05", "C3 -0.76 2.64 -0.59", "C4 -1.48 -0.32 1.11", "Ru5 -0.62 1.07 -2.09", "Ru6 0.72 3.37 -2.30", "Ru7 0.72 -1.35 -2.32", "H 0.17 3.29 -0.41", "H -0.89 2.22 0.41", "H -1.65 3.41 -0.51", "H -2.15 0.53 1.19", "H -2.07 -1.15 0.70", "H -1.14 -0.61 2.11", "C 1.37 0.84 0.98", "H 1.63 0.19 1.82", "H 1.11 1.82 1.37", "H 2.29 0.96 0.38", "Ru -1.99 3.35 -2.32", "Ru 0.72 -2.88 -4.37", "Ru 2.06 -0.53 -4.36", "Ru 2.07 4.14 -4.36", "Ru -0.64 -0.53 -4.37", "Ru 0.71 1.78 -4.35", "Ru -0.63 4.14 -4.38", "Ru 2.06 -3.66 -2.33", "Ru 2.10 1.02 -2.30", "Ru 3.43 -1.32 -2.33", "Ru 3.42 3.36 -2.32", "Ru -0.64 -3.68 -2.33", "Ru 2.07 5.71 -2.32", "Ru -0.63 5.74 -2.33", "Ru -2.02 -1.31 -2.31", "Ru -3.36 0.99 -2.31", "Ru -1.98 1.78 -4.39", "Ru 0.69 -5.98 -2.32"]}, "run_times": ["the ground state of a slab in VASP, in PBEsol and then RPBE and then r²SCAN (78 atoms): 1,546 s on 16 vCPUs (AMD EPYC).", "a core hole of a slab in VASP, in PBEsol and then RPBE and then r²SCAN, 7 runs (78 atoms): 1,270 to 2,196 s each on 16 vCPUs (AMD EPYC, Intel Xeon)."]}